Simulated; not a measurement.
{"formula": "MgGeO3", "space_group": "P2_1/m", "property": "large polarons", "method": {"name": "r²SCAN+rVV10, by Fröhlich's model and Feynman's solution of it, from the band masses, the Born charges and the vibrations at Γ, with the response to a field in r²SCAN", "program": "dft", "known_error": "In our tests on six simple semiconductors and halides, the electrons' coupling lay within 20% of the value that follows from measurements in five (listed by Devreese, arXiv:cond-mat/0004497) and was half of it in CuCl (whose measured phonon we took from memory), and holes, edges of d or f bands and compounds of Pb, Bi or Po weren't tested."}, "notes": ["Masses are in electron masses, at the polar phonons' energy from each band edge, and α is the Fröhlich coupling. The model leaves out short-range forces, which can trap a carrier whatever its α.", "Here k is in the reciprocal vectors of the cell that is given.", "The remaining notes are on the crystal's structure and ground state.", "The gap in r²SCAN+rVV10 is typically 20 to 30% too narrow, by our tests."], "caution": "The crystal's structure or ground state is in some doubt; see the notes after the results.", "values": {"electron_frohlich_coupling": 1.65, "electron_polaron_binding_meV": 124, "electron_polaron_mass_m_e": 0.54, "hole_frohlich_coupling": 5.55, "hole_polaron_binding_meV": null, "hole_polaron_mass_m_e": null, "mean_longitudinal_polar_phonon_meV": 74}, "structure": {"cell": {"a": 5.544, "b": 2.977, "c": 7.28, "beta": 99.1}, "sites": [["Mg", "2e", 0.1882, 0.25, 0.1385], ["Ge", "2e", 0.2827, 0.25, 0.6997], ["O", "2e", 0.0713, 0.25, 0.8556], ["O", "2e", 0.5788, 0.25, 0.8145], ["O", "2e", 0.7678, 0.25, 0.4361]], "relaxed_in": "r²SCAN+rVV10", "starting_structure": "a calculated one from the Alexandria database"}, "ground_state": {"method": "r²SCAN+rVV10", "program": "dft", "energy_above_hull_meV_per_atom": 68, "magnetic_order": "none"}, "notes_on_the_results": {"notes": ["ε∞ is 2.96 and ε₀ is 6.72, and 1/ε∞ − 1/ε₀, as a mean over directions, is 0.189. The longitudinal polar modes that screen most lie between 40 and 112 meV.", "Electrons, at Γ: the conductivity mass is 0.39, and α uses ⟨√m⟩² = 0.39. Summed over the polar modes, α is 1.65, and with a mean phonon of 73 meV the length √(ħ/2mω) is 11.6 Å. The polaron is bound by 124 meV, and its mass is 0.54.", "Holes, at a point near k = (0, 0.38, 0.5): the conductivity mass is 4.6, and α uses ⟨√m⟩² = 4.5. Summed over the polar modes, α is 5.55, and with a mean phonon of 74 meV the length √(ħ/2mω) is 3.4 Å. The polaron is bound by 451 meV, and its mass is 31. With the band's anisotropy, the coupling adds to the polaron's mass, to first order, as α = 6.77 would in a round band. By direction and band, the masses run from about 2.0 to 10 or more, so one mass stands for them only roughly. The polaron's binding and mass count as no value, since so strongly coupled a carrier may well trap itself and hop, which a large polaron's model doesn't describe. Another valley at a point near k = (0.5, 0.14, −0.5), 0.07 eV further from the gap, is left out.", "Each band within 0.12 eV of an edge is calculated out to 0.4 Å⁻¹ from it, and interpolated smoothly between the calculated directions. The conductivity mass is from the carriers' mean squared speed in those bands, by Boltzmann's weights. Their kT is set to two fifths of the phonons' energy, so that a parabolic band's current would be carried at that energy.", "For the coupling and the range of masses, a band is taken as a parabola in each direction, which understates α and the polaron's mass where it flattens further out. Where it doesn't reach the phonons' energy, the parabola is fitted where it comes nearest to that, and is rough. In the coupling, a split-off band counts by its Boltzmann factor at 300 K, or is left out if it's over 0.04 eV away and flat in some direction. A polaron's mass is the conductivity mass times the factor that Feynman's whole solution gives for the ellipsoid that best fits its band.", "The remaining notes are on the crystal's structure and ground state.", "Another structure of this formula, a measured one (COD 9003753) in space group R-3, lies 68 meV per atom below the crystal."]}, "run_times": {"this_property": ["r²SCAN+rVV10 finite-difference Γ-point phonons with their ground state (10 atoms, 84 k-points): 54 s on 16 vCPUs (Intel Xeon).", "r²SCAN DFPT permittivity and Born charges with their ground state (10 atoms, 84 k-points, further k-points of its own for the field's response): 9 s on 16 vCPUs (AMD EPYC).", "r²SCAN+rVV10 single point with band energies, 2 runs (10 atoms, 84 k-points): 6 s (bands at 105 k-points) and 9 s (bands at 196 k-points) on 16 vCPUs (Intel Xeon).", "r²SCAN+rVV10 single point with band energies, 3 runs (10 atoms, 84 k-points, bands at 15 k-points): 7 to 11 s each on 4 vCPUs (Intel Xeon), summing to 27 s.", "r²SCAN+rVV10 single point with band energies (10 atoms, 84 k-points, bands at 15 k-points): 12 s on 4 vCPUs (Intel Xeon).", "Together these used 23 vCPU-minutes."]}}